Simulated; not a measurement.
{"formula": "KSnBr3", "space_group": "Cmcm", "property": "spin–orbit splittings at the band edges", "method": {"name": "r²SCAN with spin–orbit coupling", "program": "dft", "known_error": "In our tests on 11 semiconductors with no atom heavier than tellurium, r²SCAN's split-off energies were typically 5% under the measured ones (in Carrier and Wei, arXiv:cond-mat/0403409), while its gaps are usually too narrow, and its spin splittings have had only one test against measurement (Sakano et al., arXiv:1205.3005)."}, "notes": ["The bands, and so the gap, were made self-consistent with spin–orbit coupling, with no atom moved.", "The crystal has an inversion, which with time reversal keeps every level twofold, so no band's spins are split.", "Coordinates of k are in the reciprocal axes of the conventional cell.", "The remaining notes are on the crystal's structure and ground state.", "The gap of a halide in r²SCAN+rVV10 is typically 25 to 35% too narrow, by our tests.", "With spin–orbit coupling a gap in r²SCAN+rVV10 is usually too narrow, so it needn't be nearer the real one than the gap without."], "caution": "The crystal's structure or ground state is in some doubt; see the notes after the results.", "structure": {"cell": {"a": 4.316, "b": 13.951, "c": 10.934}, "sites": [["K", "4c", 0, 0.2495, 0.25], ["Sn", "4a", 0, 0, 0], ["Br", "4c", 0, 0.9239, 0.25], ["Br", "8f", 0, 0.358, 0.5571]], "relaxed_in": "r²SCAN+rVV10", "starting_structure": "a calculated one from the Open Quantum Materials Database"}, "values": {"r²SCAN_gap_without_the_coupling_eV": 2.35, "r²SCAN_gap_with_the_coupling_eV": 2.19, "valence_top_at": "near k = (0.26, 0, 0)", "conduction_bottom_at": "zone-boundary point k = (0, 1, 0)", "valence_spin_splitting_meV": 0, "valence_spin_splitting_coefficient_α_eV_Å": 0, "conduction_spin_splitting_meV": 0, "conduction_spin_splitting_coefficient_α_eV_Å": 0}, "ground_state": {"method": "r²SCAN+rVV10", "program": "dft", "energy_above_hull_meV_per_atom": 15, "magnetic_order": "none"}, "notes_on_the_results": {"notes": ["Without the coupling, neither edge is a threefold level that lies clear of the other bands, so no split-off energy is given.", "The remaining notes are on the crystal's structure and ground state.", "Another structure of this formula, one from the Materials Project in space group Pnma, lies 11 meV per atom below the crystal."]}, "run_times": {"this_property": ["r²SCAN single point, 2 runs (10 atoms): 8 s (48 k-points) and 16 s (144 k-points) on 4 vCPUs (Intel Xeon).", "r²SCAN single point with band energies, 3 runs (10 atoms, 48 k-points): from 9 s (bands at 7 k-points) to 17 s (bands at 53 k-points) on 4 vCPUs (Intel Xeon), summing to 36 s.", "r²SCAN+SOC single point with band energies (10 atoms, 48 k-points, with a search for the band edges over many further k-points): 17 s on 16 vCPUs (Intel Xeon).", "Together these used 8.5 vCPU-minutes."]}}